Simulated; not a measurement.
{"film": "densified amorphous SiO₂", "guest": "Sr", "charge": "+2", "method": "Plane-wave PAW DFT in our DFT code, at Γ, in fixed periodic cells with one added atom of the guest. Many starts were proposed by a learned potential, and r²SCAN found every structure here, with a cutoff of 330 eV, coarse grids and a held total spin. Energies are single points at those structures, with a free spin and the program's search for lower electronic states, in r²SCAN, r²SCAN+rVV10 and PBEsol at 570 eV, and in HSE06 and DD-PBE0 at 510 eV. (The cutoffs are smooth, and the program's warnings quote their upper ends, 10% higher.) Another method may prefer another site, spin or path than r²SCAN's. DD-PBE0 is PBE0 with 1/ε∞ of exact exchange, here 0.43. A full shell with a wide gap was tested for a magnetic state only in r²SCAN. There is no spin–orbit coupling, and no thermal or zero-point term. A cell's highest filled and lowest empty Kohn–Sham levels are given where they lie at the guest, shifted for its images, which can put them outside the gap.", "cells": "The film is modelled by 5 periodic cells, with no surface, which were chosen from 12 for a low energy and a wide gap. Each was built from chosen groups, with no dangling bond, by Wooten, Winer and Weaire's bond switching on our own rough springs, at a chosen 2.7 g/cm³, so its chemistry is assumed, and a deposited film has more defects. The learned potential PET-MAD-S 1.6 then relaxed each, with or without a brief anneal, and kept whichever of 40 or more local disturbances lowered it, and r²SCAN+rVV10 relaxed it to zero stress. This record uses 2 of them.", "check_against_measurements": "This film and charge haven't been checked. In the method's main check, which it missed, singly charged ions' barriers in SiO₂ and As₂Se₃ were about a quarter too low. Six looser comparisons were from 56% too low to 31% too high, and four disputed or doubtful measurements were missed by factors of 2 to 9.", "known_errors": "Cells' barriers scatter by a median 21% of their mean. A missed chain leaves a barrier too high, and a missed site too low. Searched twice as hard from another seed, 11 barriers under 2.8 eV moved by a mean of 7% (37% at worst). Higher ones are usually too high: 11 moved by a mean of 12% (39% at worst), mostly downwards. The RPA, at r²SCAN's structures, differed from 113 full shells' barriers by a mean of 4%, and VASP's r²SCAN from 14 barriers by 1%. In cells four times as large, 9 barriers at charge +1 moved by a mean of 1.4%, and 3 other saddles weren't found again. Real films have rarer and deeper traps, and other defects, than a few small cells do.", "film_alone": {"atoms_in_a_cell": {"Si": 40, "O": 80}, "density_g_per_cm3": 2.57, "r²SCAN_permittivity_at_Γ_as_a_median_of_three_cells": {"static": 4.32, "optical": 2.33}, "gap_at_Γ_eV": {"r²SCAN": 6.37, "r²SCAN+rVV10": 6.26, "PBEsol": 5.62, "HSE06": 7.54, "DD-PBE0": 10.23}}, "definitions": "A cell's barrier is the highest top on the lowest chain of hops found that takes the guest from its lowest site to a site at least 10 Å away, and counts from the lowest site. The search, in r²SCAN, pulled the guest from the low sites in many directions, ran elastic bands between some of them, converged the saddles that mattered, and relaxed to both sides of each. The other methods were run only at the first site and r²SCAN's one or two highest tops, so they can miss their own highest. It's that atom's own barrier, with no field and no other defect. The charge is the whole cell's, and the barrier has no correction for its images. The film's strain energy is that of its atoms as they stand, with the guest taken away, over the untouched film. Its lasting change compares the last site with the first, each emptied and relaxed. Two of the film's atoms count as bonded up to 0.33 Å over their covalent radii's sum, unless both are Si, Ge, B or P and they share two or more N, O or C neighbours. A bond is listed as broken or made only if their distance also changes by over 0.5 Å, and a metal's contacts with metals, Si or Ge aren't listed.", "this_charge's_mean_energy_over_the_stablest_at_mid-gap_eV": {"r²SCAN": 0.0, "HSE06": 0.0}, "mean_barrier_eV": {"r²SCAN": 2.15, "r²SCAN+rVV10": 2.15, "PBEsol": 1.93, "HSE06": 2.12, "DD-PBE0": 2.07}, "methods_spread_percent_of_r²SCAN's": 10, "methods_agree_on_the_cells'_order": true, "rates": {"about": "log₁₀ of the rate a second of such a move, from each method's mean barrier, with an assumed prefactor of 10¹³ a second, no field, and the film and the charge unchanged. An error of 0.2 eV is 1.5 powers of ten at 400 °C.", "100 °C": {"r²SCAN": -16.0, "r²SCAN+rVV10": -16.0, "PBEsol": -13.1, "HSE06": -15.6, "DD-PBE0": -15.0, "r²SCAN's_slowest_and_fastest_cells": [-20.6, -11.6]}, "400 °C": {"r²SCAN": -3.1, "r²SCAN+rVV10": -3.1, "PBEsol": -1.4, "HSE06": -2.9, "DD-PBE0": -2.5, "r²SCAN's_slowest_and_fastest_cells": [-5.6, -0.6]}}, "by_cell": {"cell 1": {"search": "167 pulls and 7 bands met 24 sites and 17 converged saddles, in 4,650 force calls, of which the last 3,771 gained little or nothing.", "barrier_eV": {"r²SCAN": 2.49, "r²SCAN+rVV10": 2.47, "PBEsol": 2.19, "HSE06": 2.47, "DD-PBE0": 2.45}, "r²SCAN": {"lowest_site": {"film's_bonds_changed": "none", "neighbours_Å": "O 2.49, O 2.58, O 2.59, O 2.59, O 2.74, O 2.91, O 3.17", "guest's_Bader_charge_e": 1.73, "cell's_moment_μB": 0, "film's_strain_energy_eV": 1.24, "atoms_within_3.6_Å_of_the_guest_xyz": "O 2.16 -1.20 0.35; O 1.61 1.71 -1.06; O -2.34 -0.22 1.08; O -1.82 -1.43 -1.16; O 0.63 -1.28 2.34; O 1.51 -1.30 -2.12; O -0.67 1.88 -2.46; Si -3.06 -0.81 -0.28; Si 1.90 -2.13 1.69; O 1.32 2.83 1.17; Si 2.82 -1.40 -1.15; Si 0.60 2.74 -1.91; Si 2.50 2.49 0.11"}, "highest_top": {"distance_from_the_lowest_site_Å": 8.2, "film's_bonds_changed_since_then": "none", "neighbours_Å": "O 2.25, O 2.35, O 2.36, O 2.52, O 2.53", "guest's_Bader_charge_e": 1.67, "cell's_moment_μB": 0, "film's_strain_energy_eV": 2.39, "atoms_within_3.6_Å_of_the_guest_xyz": "O 2.06 -0.30 -0.88; O -2.13 -0.71 -0.72; O 0.02 2.07 1.14; O -1.86 0.42 1.64; O -0.12 -2.36 -0.92; Si -0.98 1.62 2.37; Si -1.68 -2.19 -1.33; Si -3.00 -0.23 0.63; Si 2.49 1.20 -1.41; O 2.24 2.20 -0.15; O 1.86 -2.53 0.56; Si 2.90 -1.51 -0.16; O -0.54 -2.82 1.59; Si 0.43 -3.24 0.36; O 1.41 1.59 -2.55; Si 1.26 3.11 0.75"}, "hops": [{"top_eV": 2.29, "neighbours_at_the_top_Å": "O 2.36, O 2.37, O 2.39, O 2.47, O 2.51, O 2.69, O 3.02, O 3.09", "next_site_eV": 0.17, "neighbours_there_Å": "O 2.40, O 2.53, O 2.59, O 2.61, O 2.68, O 2.79, O 2.83, O 2.98, O 2.99, O 3.03", "guest_moves_Å": 4.8, "film's_largest_move_Å": 0.2, "lesser_sites_passed": 1}, {"top_eV": 1.4, "neighbours_at_the_top_Å": "O 2.36, O 2.37, O 2.50, O 2.74, O 2.94, O 3.11, O 3.17, O 3.17", "next_site_eV": 0.14, "neighbours_there_Å": "O 2.50, O 2.53, O 2.58, O 2.69, O 2.70, O 2.70", "guest_moves_Å": 4.0, "film's_largest_move_Å": 0.3}, {"top_eV": 0.86, "neighbours_at_the_top_Å": "O 2.39, O 2.43, O 2.51, O 2.55, O 2.86", "next_site_eV": 0.42, "neighbours_there_Å": "O 2.45, O 2.50, O 2.53, O 2.57, O 2.70, O 2.75, O 2.91, O 3.17", "guest_moves_Å": 2.5, "film's_largest_move_Å": 0.3}, {"top_eV": 2.49, "neighbours_at_the_top_Å": "O 2.25, O 2.35, O 2.36, O 2.52, O 2.53", "next_site_eV": 0.01, "neighbours_there_Å": "O 2.51, O 2.56, O 2.57, O 2.62, O 2.63, O 2.63, O 2.96", "guest_moves_Å": 6.3, "film's_largest_move_Å": 0.3}], "film's_bonds_changed_at_the_end": "none", "lasting_change_in_the_film_eV": 0.0}}, "cell 2": {"search": "215 pulls and 10 bands met 22 sites and 9 converged saddles, in 4,271 force calls, of which the last 3,731 gained little or nothing.", "barrier_eV": {"r²SCAN": 1.82, "r²SCAN+rVV10": 1.84, "PBEsol": 1.67, "HSE06": 1.76, "DD-PBE0": 1.69}, "r²SCAN": {"lowest_site": {"film's_bonds_changed": "none", "neighbours_Å": "O 2.64, O 2.69, O 2.70, O 2.71, O 2.72, O 2.78, O 2.82", "guest's_Bader_charge_e": 1.75, "cell's_moment_μB": 0, "film's_strain_energy_eV": 1.21, "atoms_within_3.6_Å_of_the_guest_xyz": "O 2.08 -1.63 -0.08; O -0.89 -2.51 0.38; O -0.99 -1.56 -1.97; O -2.19 1.40 0.76; O 0.57 2.40 1.16; O 1.39 -0.66 -2.32; O 1.14 0.42 2.54; Si 0.43 1.87 2.69; Si 0.10 -1.24 -3.18; Si 2.66 -1.44 -1.62; Si -1.48 -2.90 -1.16; O 1.30 3.04 -1.13; O -0.61 2.14 -2.70; O -1.11 1.58 3.04"}, "highest_top": {"distance_from_the_lowest_site_Å": 7.7, "film's_bonds_changed_since_then": "none", "neighbours_Å": "O 2.32, O 2.51, O 2.56, O 2.56, O 2.83, O 2.83", "guest's_Bader_charge_e": 1.71, "cell's_moment_μB": 0, "film's_strain_energy_eV": 1.87, "atoms_within_3.6_Å_of_the_guest_xyz": "O -1.35 -1.30 -1.36; O 1.52 -0.77 1.84; O 1.55 1.69 1.14; O 0.25 2.41 -0.84; O -0.73 0.88 -2.59; O -0.99 -1.54 2.16; Si 2.59 0.47 1.52; Si -1.97 -0.19 -2.43; Si 0.74 3.03 0.60; Si 0.37 -1.09 3.00; Si -0.63 2.49 -2.23; Si -0.99 -2.90 -1.53; O 1.76 -1.32 -2.64; O -0.38 -3.46 -0.12; O 3.56 0.08 0.30"}, "hops": [{"top_eV": 1.29, "neighbours_at_the_top_Å": "O 2.34, O 2.49, O 2.58, O 2.62", "next_site_eV": 0.49, "neighbours_there_Å": "O 2.49, O 2.52, O 2.60, O 2.66, O 2.81, O 3.00, O 3.02, O 3.04, O 3.04", "guest_moves_Å": 3.2, "film's_largest_move_Å": 0.2}, {"top_eV": 1.45, "neighbours_at_the_top_Å": "O 2.37, O 2.38, O 2.48, O 2.70, O 2.82", "next_site_eV": 0.3, "neighbours_there_Å": "O 2.61, O 2.62, O 2.71, O 2.78, O 2.82, O 3.07, O 3.08", "guest_moves_Å": 4.9, "film's_largest_move_Å": 0.6, "lesser_sites_passed": 1}, {"top_eV": 1.41, "neighbours_at_the_top_Å": "O 2.38, O 2.46, O 2.51, O 2.54, O 2.95, O 3.08", "next_site_eV": 0.67, "neighbours_there_Å": "O 2.45, O 2.51, O 2.53, O 2.54, O 2.59, O 2.64, O 2.65, O 3.01", "guest_moves_Å": 3.6, "film's_largest_move_Å": 0.4}, {"top_eV": 1.82, "neighbours_at_the_top_Å": "O 2.32, O 2.51, O 2.56, O 2.56, O 2.83, O 2.83", "next_site_eV": 0.09, "neighbours_there_Å": "O 2.50, O 2.62, O 2.66, O 2.68, O 2.68, O 2.83, O 3.03, O 3.03", "guest_moves_Å": 4.0, "film's_largest_move_Å": 0.5}, {"top_eV": 1.58, "neighbours_at_the_top_Å": "O 2.38, O 2.41, O 2.52, O 2.61, O 2.73, O 2.89, O 2.99, O 3.03", "next_site_eV": 1.27, "neighbours_there_Å": "O 2.38, O 2.47, O 2.51, O 2.51, O 2.56, O 2.63, O 2.69, O 3.04", "guest_moves_Å": 3.9, "film's_largest_move_Å": 0.4}], "film's_bonds_changed_at_the_end": "none", "lasting_change_in_the_film_eV": 0.0}}}, "run_times": ["further relaxations at one charge, in r²SCAN at the searches' cutoff, in our DFT code, 2 runs (121 atoms): 43 to 54 s each on one H100.", "a stretch of the search for hops, in r²SCAN at the searches' cutoff, in our DFT code, 2 runs (121 atoms): 453 to 461 s each on one H100.", "single points in r²SCAN, with the search for lower states, in our DFT code, 6 runs (120 to 121 atoms): 100 to 440 s each on 8 vCPUs (AMD EPYC 9755).", "single points in r²SCAN, then r²SCAN+rVV10, then PBEsol, with the search for lower states, in our DFT code, 4 runs (121 atoms): 99 to 117 s each on 8 vCPUs (AMD EPYC 9755).", "single points in HSE06, then DD-PBE0, with the search for lower states, in our DFT code, 4 runs (121 atoms): 14 to 21 s each on one H100.", "relaxations of the film with the guest taken out, in r²SCAN at the searches' cutoff, in our DFT code, 2 runs (120 atoms): 199 to 207 s each on 4 vCPUs (AMD EPYC 9755)."]}